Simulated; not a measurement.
{"formula": "Hg2PuF8", "space_group": "I-4", "property": "electric field gradients and quadrupole couplings", "method": {"name": "r²SCAN+U (U = 1 eV on Pu)", "program": "dft", "known_error": "These runs use the DFT code's usual PAW data, as the ground state did."}, "notes": ["The gradients are for atoms at rest. Vzz is the tensor's principal value of largest size. A coupling is the size of eQVzz/h, for the isotope's tabulated quadrupole moment Q (Stone, IAEA, INDC(NDS)-0833, 2021). A site's number counts its element's sites in the structure's order.", "Spin–orbit coupling is left out, which can move the gradients at and beside Hg and Pu. In our tests it moved some heavy elements' by next to nothing, and Bi's in Bi₂Se₃ by over half.", "We haven't compared a gradient at Hg with measurement, so the known error doesn't cover it.", "The remaining notes are on the crystal's structure and ground state.", "r²SCAN+U can choose the wrong magnetic order, or give one to a crystal that really has none."], "caution": "The crystal's structure or ground state is in some doubt; see the notes after the results.", "structure": {"cell": {"a": 5.37, "c": 11.517}, "sites": [["Hg", "4e", 0, 0, 0.3272], ["Pu", "2a", 0, 0, 0], ["F", "8g", 0.1556, 0.202, 0.1652], ["F", "8g", 0.1829, 0.7245, 0.5588]], "relaxed_in": "r²SCAN+U (U = 1 eV on Pu)", "starting_structure": "a calculated one, made by putting other elements into a structure from the Materials Project or the Crystallography Open Database and relaxing it with the learned potential PET-OMat"}, "values": {"sites": {"Hg": {"Vzz_1e21_V_per_m2": 19.6, "asymmetry": 0.14, "Vzz_axis": "at right angles to c", "isotope": "201Hg", "quadrupole_coupling_size_MHz": 183, "highest_NQR_line_MHz": 91.9}, "Pu": {"Vzz_1e21_V_per_m2": null}, "F1": {"Vzz_1e21_V_per_m2": -8.68, "asymmetry": 0.25}, "F2": {"Vzz_1e21_V_per_m2": 10.7, "asymmetry": 0.19}}}, "ground_state": {"method": "r²SCAN+U", "program": "dft", "energy_above_hull_meV_per_atom": 35, "magnetic_order": "ferromagnetic", "kind_of_order_is_decided_in_this_method": false}, "notes_on_the_results": {"notes": ["In 10²¹ V/m², Vzz comes out as −13.8 (asymmetry 0.72) at Pu. That isn't given as a value, since the f shell may be partly filled, and this calculation can't be relied on for which of its orbitals are filled.", "Among the atoms of Hg, Vzz lies along 2 different directions.", "The gradients are those of the magnetic state, whose order, uneven filling of the orbitals or slight distortion can give a site a gradient or an asymmetry that the structure's symmetry forbids. Where it makes a site's atoms differ, the largest is given. Vzz runs from −10.2 to +19.6 at Hg, from −8.68 to −6.52 at F1 and from +9.5 to +10.7 at F2. An NQR line leaves out the hyperfine field of that order, which would split it.", "The remaining notes are on the crystal's structure and ground state.", "The ground state's moments on plutonium are the spins alone, without the orbital moments that spin–orbit coupling brings. The real moments on plutonium, and their order, may be quite different, or they may vanish.", "The magnetic order is undecided, since the lowest states are too close to rank with confidence.", "The gap depends on the order: in r²SCAN+U and on the same k-points, another state, with opposed spins and no net moment, has a gap that is 0.06 eV wider.", "An order of the f orbitals strains the crystal by up to 2.1% and shifts atoms by up to 0.08 Å, which is averaged out in the structure that is given.", "The electrons with a U may settle in several states, and this is the lowest that a search found in this cell. An order of f orbitals can distort a crystal far more here than it really does."]}, "run_times": {"this_property": ["r²SCAN+U single point with electric field gradients (11 atoms, 240 k-points, spin-polarised): 3.7 min on 4 vCPUs (Intel Xeon)."]}}